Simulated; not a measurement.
{"formula": "Sc5Pt4Sn", "space_group": "P4/mmm", "property": "Mössbauer parameters", "of": {"nucleus": "119Sn"}, "method": {"name": "r²SCAN", "program": "dft", "known_error": "In our tests its isomer shifts missed 27 measured ones by 0.12 mm/s on average, and its splittings were typically a quarter off, and too large for tin(II)."}, "notes": ["The parameters are for atoms at rest. Velocities are for the γ ray of 23.87 keV. The splitting has the sign of eQVzz, for the excited level's tabulated quadrupole moment Q of −132 mb (Stone, IAEA, INDC(NDS)-0833, 2021).", "The isomer shift is against CaSnO₃ or SnO₂, from the density at the nucleus by a straight line that is fitted to the measured shifts of 27 sites. How well it ranks similar crystals hasn't been tested.", "Spin–orbit coupling is left out, which can move the gradients at and beside Pt and Sn. In our tests it moved some heavy elements' by next to nothing, and Bi's in Bi₂Se₃ by over half."], "values": {"sites": {"Sn": {"isomer_shift_mm_per_s": 2.03, "quadrupole_splitting_mm_per_s": 1.41, "Vzz_1e21_V_per_m2": -17.0, "asymmetry": 0, "Vzz_axis": "along c"}}}, "structure": {"cell": {"a": 3.277, "c": 17.481}, "sites": [["Sc", "1a", 0, 0, 0], ["Sc", "2g", 0, 0, 0.187], ["Sc", "2g", 0, 0, 0.3747], ["Pt", "2h", 0.5, 0.5, 0.0926], ["Pt", "2h", 0.5, 0.5, 0.28], ["Sn", "1d", 0.5, 0.5, 0.5]], "relaxed_in": "r²SCAN", "starting_structure": "a calculated one from the Alexandria database"}, "ground_state": {"method": "r²SCAN", "program": "dft", "energy_above_hull_meV_per_atom": 55, "magnetic_order": "none"}, "notes_on_the_results": {"notes": ["By Löwdin's projections, Sn's valence shell holds 1.49 s and 3.13 p electrons, of which the p orbital along the axis of Vzz holds 1.23 electrons, and the two across it 0.95 each on average. These counts move charge from anions to cations, so they compare only between sites with like neighbours, and to about 0.03 electron. In our tests such counts followed large changes of a gradient, but not always those of about 10%. In a few test crystals an s electron was worth about +3.6 mm/s of shift, and a p electron −0.4."]}, "run_times": {"this_property": ["r²SCAN single point with electric field gradients, 2 runs (10 atoms): 10 s (1,024 k-points) and 18 s (2,166 k-points) on 16 vCPUs (AMD EPYC).", "r²SCAN single point (10 atoms, 484 k-points): 26 s on 4 vCPUs (AMD EPYC).", "Together these used 9.2 vCPU-minutes."]}}